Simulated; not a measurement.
{"formula": "HgBeS2", "space_group": "Pna2_1", "property": "point defect", "of": {"defect": "interstitial Be"}, "method": {"name": "HSE06 supercell at one k-point, with the atoms held where r²SCAN left them after a search in PBEsol, and corrected for its size", "program": "VASP 6.6.1, with our DFT code for the band gap and the permittivities, and pydefect 0.10.1 for the correction"}, "notes": ["Charges from +2 to 0 were calculated, in a supercell of 64 atoms whose images lie 11.8 Å apart. There, at one mean-value k-point, away from Γ, VASP relaxed seven defect structures with PBEsol, and then, with r²SCAN, the best at each charge that the defect held. A relaxation stops, often at its first step in the second functional, once it is predicted to gain under 4 meV more in the first or 8 meV in the second, and that gain is counted. One that runs out of steps may have up to 50 meV left. The size correction (after Kumagai and Oba) uses a static permittivity of 12.7 to 13.5 by axis.", "VASP then ran HSE06 on four of the defect's structures and on the perfect cell, with the atoms held. Those are the states that were stable in r²SCAN or might become so, and the hybrid hasn't tested any other charge. The valence-band top is the perfect cell's highest level, moved by r²SCAN's step from its k-point to the true top, and the gap of 2.6 eV is HSE06's by our DFT code. These values leave out spin–orbit coupling, which hardly changes the ground state's gap.", "Only its likeliest places were calculated, so a lower one may have been missed. Only the nearest neighbours are listed, so longer bonds may be left out.", "The remaining notes are on the crystal's structure and ground state.", "The gap in r²SCAN is typically 20 to 30% too narrow, by our tests."], "caution": "Some of these results are doubtful; see the notes after them.", "values": {"host_band_gap_eV": 2.58, "stable_charges": [2, 0], "further_charges_may_be_stable": true, "transition_levels": [{"charges": "+2/0", "above_valence_band_eV": 1.99, "below_conduction_band_eV": 0.59}]}, "structure": {"cell": {"a": 6.446, "b": 7.65, "c": 6.249}, "sites": [["Hg", "4a", 0.0867, 0.1249, 0], ["Be", "4a", 0.0701, 0.6254, 0.0065], ["S", "4a", 0.0507, 0.5936, 0.6683], ["S", "4a", 0.1122, 0.1553, 0.5956]], "relaxed_in": "r²SCAN", "starting_structure": "a calculated one from the Alexandria database"}, "ground_state": {"method": "r²SCAN", "program": "our DFT code", "energy_above_hull_meV_per_atom": 44, "magnetic_order": "none"}, "notes_on_the_results": {"notes": ["As the Fermi level rises through the gap, the defect's charge goes from +2 to 0. (+2/0) lies 1.99 eV above the valence-band top and 0.59 eV below the conduction-band bottom. It takes more than one electron at once, but there the charge +1 lies 0.02 eV higher, so near that a negative U isn't shown. No negative state was found to be stable in the gap.", "Counting from the valence-band top, the study from r²SCAN's energies, in the same gap, has (+2/+1) at 1.76 eV; (+1/0) unsettled at 2.11 eV. That study's energy at a charge of +1 isn't plain r²SCAN's, whose self-interaction tends to spread a carrier. The trapped electron's energy is taken from its orbital, as calculated in the same structure without that carrier. Not all of that study's levels are settled.", "At a charge of +2, it has 3 S at 2.01 to 2.04 Å, and one Hg atom has moved 0.9 Å away from it. At a charge of 0, it has 3 S at 2.14 Å and 1 Hg at 2.23 Å.", "With self-interaction taken out, the study in r²SCAN traps an electron 0.82 eV from the conduction-band bottom, at a charge of +1. Methods can differ by half an eV or more on such a carrier, even on one structure.", "No run was made at a negative charge, since the search stops where PBEsol shows no level of the defect's own for more electrons, so such a state isn't ruled out.", "HSE06 often makes so wide a gap too narrow, by a few tenths of an eV or, in the widest, by over 2 eV, so levels may lie further from one edge or both than is given, and one just inside the true gap may be missed."], "on_the_method": {"known_error": "This sort of defect wasn't checked systematically, but donors' levels deeper than 0.1 eV were 0.3 eV from measured ones on average, and anion vacancies' 0.5 eV."}}, "run_times": {"this_property": ["Our DFT code, r²SCAN single point (16 atoms, 36 k-points): 13 s on 4 vCPUs (AMD EPYC).", "Our DFT code, HSE06 single point (16 atoms, 36 k-points): 59 s on 16 vCPUs (AMD EPYC).", "Our DFT code, r²SCAN single point with band energies (16 atoms, 64 k-points, bands at 4 k-points): 16 s on 4 vCPUs (AMD EPYC).", "Our DFT code, r²SCAN DFPT Γ-point phonons, permittivity and Born charges with their ground state (16 atoms, 54 k-points, further k-points of its own for the field's response): 54 s on 16 vCPUs (AMD EPYC).", "pydefect, finite-size charge corrections, 14 runs: 2 to 3 s each on 4 vCPUs (AMD EPYC), summing to 32 s.", "Its runs, timed or not, include those on the perfect crystal, and the semilocal search for the defect's structures."]}}